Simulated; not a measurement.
{"formula": "CdCo4O8", "space_group": "C2/m", "property": "effective masses", "method": {"name": "r²SCAN+U without spin–orbit coupling or phonons, as the bare bands' conductivity masses, averaged over each edge's carriers at 300 K", "program": "The DFT code and BoltzTraP2 26.3.1"}, "notes": ["A carrier's mass is the harmonic mean over directions.", "The distance to the next band is the least at one k-point, among the states within 0.1 eV of the edge.", "The moments are held in their order, which a real crystal may have lost at 300 K. Another order, even of nearly the same energy, can halve or double a heavy mass.", "These masses can depend strongly on the U, and with the same U two codes differed by a quarter in one of our tests. Real carriers in such a crystal may hop as small polarons, which are left out.", "Coordinates of k are in the reciprocal axes of the conventional cell.", "The remaining notes are on the crystal's structure and ground state.", "In our tests on oxides, the gap in r²SCAN with a U missed measured ones by 0.5 eV on average, and was about as often too wide as too narrow.", "r²SCAN+U can choose the wrong magnetic order, or give one to a crystal that really has none.", "With a U, an order of the d orbitals can distort a crystal far more than it really does."], "caution": "Some of these results are doubtful; see the notes after them.", "values": {"electron_mass_mₑ": 6.2, "electron_masses_by_direction_mₑ": {"along b": 3.6, "at 10° from a": 7.2, "at 10° from the normal to the ab plane": 14}, "electron_density_of_states_mass_mₑ": 8.2, "effective_density_of_conduction_states_at_300_K_per_cm3": 5.9e+20, "conduction_bottom_at": "Γ", "distance_to_the_next_conduction_band_of_its_spin_eV": 0.34, "hole_mass_mₑ": 2.8, "hole_masses_by_direction_mₑ": {"at 13° from the normal to the bc plane": 1.6, "along b": 4.5, "at 13° from c": 4.6}, "hole_density_of_states_mass_mₑ": 2.9, "effective_density_of_valence_states_at_300_K_per_cm3": 1.3e+20, "valence_top_at": "zone-boundary point k = (1, 0, 0)", "distance_to_the_next_valence_band_of_its_spin_eV": 0.13}, "structure": {"cell": {"a": 9.708, "b": 5.611, "c": 6.225, "beta": 120.16}, "sites": [["Cd", "2a", 0, 0, 0], ["Co", "2c", 0, 0, 0.5], ["Co", "2d", 0, 0.5, 0.5], ["Co", "4f", 0.25, 0.25, 0.5], ["O", "4i", 0.2259, 0, 0.6739], ["O", "4i", 0.2718, 0, 0.3164], ["O", "8j", 0.028, 0.2473, 0.3177]], "relaxed_in": "r²SCAN+U (U = 2.3 eV on Co)", "starting_structure": "a calculated one from the Alexandria database"}, "ground_state": {"method": "r²SCAN+U", "program": "dft", "energy_above_hull_meV_per_atom": 63, "magnetic_order": "antiferromagnetic"}, "notes_on_the_results": {"notes": ["The gap of these bands, 1.43 eV, is well under HSE06's, 2.40, but HSE06 can overstate the gaps of such compounds, so either may be the nearer.", "The remaining notes are on the crystal's structure and ground state.", "The crystal's relaxation began in space group R-3m with 13 atoms in the primitive cell, and didn't keep that symmetry."], "on_the_method": {"known_error": "We have no test on magnets or on bands as narrow as its electrons', whose masses depend strongly on the functional and the U, and whose real carriers often hop as small polarons."}}, "run_times": {"this_property": ["r²SCAN+U single point with band energies, 5 runs (13 atoms, 288 k-points, spin-polarised): from 29 s (bands at 320 k-points) to 67 s (bands at 299 k-points) on 16 vCPUs, summing to 4.0 min.", "BoltzTraP2, band interpolation and Boltzmann transport (13 atoms, 12 bands, 582 irreducible k-points): 16 s on 4 vCPUs (AMD EPYC).", "Together these used 66 vCPU-minutes."]}}